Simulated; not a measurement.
{"formula": "NpTe", "space_group": "Pm-3m", "property": "relaxed structure and formation energy", "method": {"name": "r²SCAN+rVV10", "program": "dft", "known_error": "On compounds of Pa to Cm in our tests, with or without rVV10, it missed over 50 measured formation enthalpies by 0.07 to 0.08 eV per atom and 147 volumes by 2.2% on average."}, "notes": ["A learned potential took the relaxation's first steps, and DFT finished it. No distortion of lower symmetry was looked for, except any that an order of spins or orbitals brings, so the crystal may be unstable against one.", "The values with spin–orbit coupling rest on a further run, with no atom moved and the spins started along c. All the others leave it out. With Pa to Cm we haven't tested the coupling's effect on the formation energy, which can differ much between functionals.", "The hull is built from a list of measured and predicted phases of these elements, in the same method. Most of those were relaxed by a learned potential and then loosely by DFT, which in a few left the potential's cell as it was.", "In our tests the cohesive energies of Th to Cm missed by up to 1 eV per atom.", "The states at the Fermi level are averaged over about 0.1 eV.", "The formation energy is relative to α-Np and trigonal Te.", "A real form can lie above another if it is made at high pressure or temperature. DFT can also misrank two forms, as r²SCAN puts rutile above anatase, and hcp Co above bcc.", "A partly filled 5f shell has several states in r²SCAN, and a calculation can end in one that is up to 0.1 eV per atom above the lowest, with another gap and another ranking of the magnetic orders. In our tests, r²SCAN's volumes for metals with moments on uranium, plutonium or americium ran from 6% too small to 15% too large.", "The moments on neptunium are the spins alone, without the orbital moment, which opposes the spin and is usually as large or larger. The real moments on neptunium, and their order, may be quite different, and in many such metals they vanish.", "Neptunium has no stable isotope, so this crystal is radioactive.", "DFT can miss strong correlation in the 5f bands of neptunium, so the real states at the Fermi level may be quite different.", "r²SCAN+rVV10 can give a metal moments that are too large, or that the real one lacks, and can choose the wrong order."], "caution": "Some of these results are doubtful; see the notes after them.", "structure": {"cell": {"a": 3.826}, "sites": [["Np", "1a", 0, 0, 0], ["Te", "1b", 0.5, 0.5, 0.5]], "relaxed_in": "r²SCAN+rVV10", "before_relaxation": {"source": "a calculated one from the Materials Project", "left_out_as_compressed": true, "compared_with": "the relaxed cell, which is over 3% larger"}}, "values": {"formation_energy_eV_per_atom": -1.224, "energy_above_hull_meV_per_atom": 27, "cohesive_energy_eV_per_atom": 4.93, "band_gap_eV": 0.0, "states_at_fermi_level_per_eV_per_atom": 0.35, "unenhanced_sommerfeld_coefficient_mJ_per_K2_per_mol_of_atoms": 0.82, "density_g_per_cm3": 10.81, "volume_Å3_per_atom": 28.01, "magnetic_order": "ferromagnetic", "kind_of_order_is_decided_in_this_method": true, "net_moment_μB_per_formula_unit": 4.93, "formation_energy_with_spin_orbit_eV_per_atom": -1.115, "band_gap_with_spin_orbit_eV": 0.0, "states_at_fermi_level_with_spin_orbit_per_eV_per_atom": 0.33, "dimensions_of_bonding": 3, "is_polar": false, "nearest_neighbours_Å": {"Np–Te": 3.31}, "neighbours": {"Np": "8 Te at 3.31 Å and 6 Np at 3.83 Å [NpTe₈ cube]", "Te": "8 Np at 3.31 Å"}, "lowest_mixture_of_other_formulas": [{"formula": "Np5Te6", "space_group": "C2/m", "share_of_atoms": 0.917, "formation_energy_eV_per_atom": -1.298, "structure_is_from": "Alexandria"}, {"formula": "Np", "share_of_atoms": 0.083}], "energy_above_that_mixture_meV_per_atom": -34}, "notes_on_the_results": {"notes": ["The crystal lies 27 meV per atom above another structure of this formula, one from the Materials Project in space group Fm-3m. That structure has a formation energy of −1.251 eV per atom and 30.8 Å³ per atom, and is listed with 2 atoms in its primitive cell. On its own mesh of k-points, that structure's gap is zero in r²SCAN+rVV10 (a full calculation may find another magnetic order, and a gap that differs by about 1 eV). The Materials Project or the COD lists a sample in that space group.", "The relaxed crystal is itself among the listed phases, one from the Materials Project, and the Materials Project or the COD lists a sample in its space group.", "A distortion to a lower symmetry strains the crystal by up to 1.1%, which is averaged out in the structure that is given. Before that averaging, Np has 8 Te (2 at 3.28 and 6 at 3.33 Å)."]}, "run_times": {"relaxation_and_ground_state": ["r²SCAN+rVV10 single point, 21 runs (spin-polarised): from 6 s (2 atoms, 500 k-points, light settings) to 68 s (4 atoms, 9×9×9 k-mesh, light settings) on 4 vCPUs (AMD EPYC), summing to 7.3 min.", "r²SCAN+rVV10 single point, 4 runs (spin-polarised): from 19 s (8 atoms, 512 k-points, light settings) to 2.2 min (4 atoms, 686 k-points, light settings) on 16 vCPUs (AMD EPYC), summing to 3.8 min.", "r²SCAN+rVV10 relaxation (2 atoms, 13×13×13 k-mesh, spin-polarised, 5 steps): 40 s on 4 vCPUs (AMD EPYC).", "r²SCAN+rVV10 relaxation, 8 runs (spin-polarised): from 18 s (2 atoms, 4,000 k-points, 4 steps) to 3.7 min (4 atoms, 1,944 k-points, 5 steps) on 16 vCPUs (AMD EPYC), summing to 9.4 min.", "r²SCAN+rVV10 single point with band energies (2 atoms, 4,000 k-points, bands at 371 k-points, spin-polarised): 22 s on 16 vCPUs (AMD EPYC).", "r²SCAN+rVV10 single point with density of states (2 atoms, 2,916 k-points, spin-polarised): 74 s on 4 vCPUs (AMD EPYC).", "r²SCAN+rVV10+SOC single point with density of states (2 atoms, 2,916 k-points): 3.6 min on 16 vCPUs (AMD EPYC).", "Together these used 5.2 vCPU-hours."]}}